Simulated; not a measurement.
{"material": "Pm-3m NbIr₃(100) on I4/mmm Mn₂Au(001)", "family": "joints between two conductors", "design": {"substrate": "Mn2Au", "film": "NbIr3", "fit": 1}, "method": "One abrupt interface between two stoichiometric slabs in vacuum, at 0 K, with the film strained to the substrate. Indices are on the axes of each space group's standard setting. Each crystal was relaxed beforehand in r²SCAN+rVV10 in VASP. The learned potential PET-MAD ranked its faces and endings, and with D3 chose the arrangement, and but for magnetic metals and some other magnets set the film's thinning and inner displacements and each slab's far face, which DFT holds as they are. r²SCAN+rVV10 in our DFT code (PAW, 480 eV, dipole correction) relaxed up to 6 Å on each side of the interface, and the same atoms of each slab alone, for up to three pairs of endings. The values are those of the pair with the highest work of separation less the cost of its two cuts, which is the potential's less what the bare slabs gain in DFT.", "check_against_measurements": {"summary": "The works were compared with published values for 30 pairs. The 6 pairs of solid elements, whose values rest on estimated surface energies, were 0.27 J/m² off (root mean square), but the 24 of a metal on a carbide, nitride or boride, mostly measured as liquid drops and then raised by 28% (the median by which the solid metals' calculated surface energies exceed their liquids' measured surface tensions), were 1.3 J/m² too high on average, and their differences hardly beat predicting none (1.15 against 1.26 J/m²). The work functions of 41 faces, nearly all of elements, were 0.31 eV off, and 0.11 eV too low on average. Works between other compounds, and the distance, are unchecked. About a fifth of the library was added after this comparison: most of its magnets, ordered alloys and semimetals, every crystal of over 24 atoms, and those with Pr, Nd or a noble gas.", "properties": {"work of separation": {"bar": "missed, with an error in a change of 1.18 J/m², against a bar of 0.45 and 1.44 for predicting no change", "least_change_taken_as_resolved": "1.45 J/m²"}, "contact potential": {"bar": "missed, with an error in a change of 0.41 eV, against a bar of 0.30 and 0.82 for predicting no change", "least_change_taken_as_resolved": "0.45 eV"}}}, "warnings": ["r²SCAN often makes a magnetic metal's moments too large, as it may Mn₂Au's.", "Nothing tests how far the two crystals would react in time, or whether this interface could be grown. Other faces, endings or oxygen contents can give very different values."], "substrate": {"formula": "Mn2Au", "space_group": "I4/mmm", "lattice_lengths_A": [3.306, 3.306, 8.453], "face": "(001)", "cells_in_the_ending": 1, "outer_planes_before_relaxing": "Mn, Mn at 1.4 Å, Au at 2.8 Å", "on_the_relaxed_bare_face": "each element's outermost atom lies at a depth of 0.0 Å for Mn and 2.8 Å for Au", "space_group_note": "The group is that without the spins. The cell was relaxed in a magnetic order of lower symmetry.", "bare_work_function_eV": 3.97}, "film": {"formula": "NbIr3", "space_group": "Pm-3m", "lattice_lengths_A": [3.888, 3.888, 3.888], "face": "(100)", "cells_in_the_ending": 1, "outer_planes_before_relaxing": "Ir₂, NbIr at 1.9 Å", "on_the_relaxed_bare_face": "each element's outermost atom lies at a depth of 0.0 Å for Ir and 2.1 Å for Nb", "note": "The lattice lengths are the unstrained crystal's, and the bare levels the strained film's.", "bare_work_function_eV": 4.89}, "fit": "4 cells of NbIr₃(100) on 5 of Mn₂Au(001), with [001] along [2-10], in 54.7 Å² and 93 atoms; the film is strained by −4.9% and −4.9% in the plane and +3.5% along its normal", "values": {"work_of_separation_J_per_m2": 3.96, "shortest_distance_across_A": 2.38, "contact_potential_eV": 0.92}, "standard_errors": {}, "definitions": {"work_of_separation_J_per_m2": "The energy to part the interface into two relaxed slabs, with the film still strained.", "shortest_distance_across_A": "The shortest distance between an atom of the substrate and one of the film.", "contact_potential_eV": "The film's work function less the substrate's, on the bare faces that join."}, "search": ["the learned potential PET-MAD, with D3's dispersion, relaxed 32 placings of 4 pairs of endings, and has a work of separation of 5.95 J/m² for this one", "Mn₂Au ends, before relaxing and in one cell of its face, in Mn, Mn at 1.4 Å, Au at 2.8 Å", "NbIr₃ ends, before relaxing and in one cell of its face, in Ir₂, NbIr at 1.9 Å", "the potential has no spin, and was given V in place of Mn", "in the search, magnetic Mn₂Au kept its bulk's structure throughout"], "other_endings": ["in the same DFT with NbIr₃ ending in NbIr, Ir₂ at 1.9 Å, which ranks 0.16 J/m² behind: contact potential +1.00 eV and work of separation 3.80 J/m², with a bare work function of 4.97 eV for NbIr₃ and Ir–Mn nearest across (its joined cell's furthest atom, of Mn, moved 0.35 Å)"], "bonding": "shortest distance across 2.38 Å (Ir–Mn, the film's atom first); contacts within 1.17 times their covalent radii and 0.7 Å of both atoms' shortest: Ir–Mn 36.6 per nm² at 2.38–3.09 Å", "magnetism": ["bulk Mn₂Au is antiferromagnetic, with 4.0 µB on Mn, which came lowest from 8 collinear starts in VASP's r²SCAN before it was relaxed, by 216 meV for each magnetic atom; longer and non-collinear orders weren't tried, and the real crystal's may differ", "in our DFT code's spheres, which differ from VASP's, its magnetic atoms nearest the interface have 3.6 to 3.7 µB on Mn, against 4.2 µB on Mn at the bare face; inside the slab they have 4.0 µB on Mn", "Mn₂Au's cells are counted as magnetic ones, and its slab's moments needn't cancel", "with spins started as in the bulk, the joined cell has −1.2 µB, and its parts 1.2"], "moments_of_the_structures_atoms_bohr_magnetons": [-0.07, -4.04, 3.99, -0.0, -3.96, 3.97, 0.01, -3.81, 3.6, -0.07, -4.04, 3.99, -0.0, -3.96, 3.97, 0.02, -3.82, 3.7, -0.07, -4.04, 3.99, -0.0, -3.96, 3.97, 0.01, -3.81, 3.59, -0.07, -4.04, 3.99, -0.0, -3.96, 3.97, 0.01, -4.15, 3.6, -0.07, -4.04, 3.99, -0.0, -3.96, 3.99, 0.01, -3.82, 3.59, -0.0, 0.01, 0.01, 0.01, 0.0, -0.0, -0.02, -0.02, -0.02, -0.02, 0.14, 0.01, -0.0, 0.01, 0.01, 0.01, 0.01, -0.0, -0.03, -0.03, -0.06, -0.02, 0.15, 0.15, -0.0, 0.01, 0.01, 0.01, 0.0, -0.0, -0.02, -0.02, 0.04, -0.02, 0.01, 0.01, -0.0, 0.01, 0.01, 0.01, 0.0, -0.0, -0.02, -0.03, -0.02, -0.02, 0.01, 0.15], "structure": {"cell_A": [[3.306, 6.612, 0.0], [-6.612, 3.306, 0.0], [0.0, 0.0, 38.4]], "symbols": "Au Mn Mn Au Mn Mn Au Mn Mn Au Mn Mn Au Mn Mn Au Mn Mn Au Mn Mn Au Mn Mn Au Mn Mn Au Mn Mn Au Mn Mn Au Mn Mn Au Mn Mn Au Mn Mn Au Mn Mn Nb Ir Ir Ir Nb Ir Ir Ir Nb Ir Ir Ir Nb Ir Ir Ir Nb Ir Ir Ir Nb Ir Ir Ir Nb Ir Ir Ir Nb Ir Ir Ir Nb Ir Ir Ir Nb Ir Ir Ir Nb Ir Ir Ir Nb Ir Ir Ir", "substrate_atoms": 45, "positions_from_the_learned_potential_A": [[-1.65, 4.96, 7.43], [-3.31, 3.31, 8.85], [-1.65, 4.96, 10.23], [-3.31, 3.31, 11.65], [-1.65, 4.96, 13.08], [-0.0, 6.61, 14.45], [-1.65, 4.96, 15.88], [-3.31, 3.31, 17.3], [-1.65, 4.96, 18.68], [-1.65, 8.27, 7.43], [-3.31, 6.61, 8.85], [-1.65, 8.27, 10.23], [-3.31, 6.61, 11.65], [-1.65, 8.27, 13.08], [-3.31, 3.31, 14.45], [-1.65, 8.27, 15.88], [-3.31, 6.61, 17.3], [-1.65, 8.27, 18.68], [-4.96, 4.96, 7.43], [-6.61, 3.31, 8.85], [-4.96, 4.96, 10.23], [-6.61, 3.31, 11.65], [-4.96, 4.96, 13.08], [-3.31, 6.61, 14.45], [-4.96, 4.96, 15.88], [-6.61, 3.31, 17.3], [-4.96, 4.96, 18.68], [1.65, 4.96, 7.43], [0.0, 3.31, 8.85], [1.65, 4.96, 10.23], [0.0, 3.31, 11.65], [1.65, 4.96, 13.08], [3.31, 6.61, 14.45], [1.65, 4.96, 15.88], [0.0, 3.31, 17.3], [1.65, 4.96, 18.68], [-1.65, 1.65, 7.43], [0.0, 6.61, 8.85], [-1.65, 1.65, 10.23], [0.0, 6.61, 11.65], [-1.65, 1.65, 13.08], [-0.0, 3.31, 14.45], [-1.65, 1.65, 15.88], [0.0, 6.61, 17.3], [-1.65, 1.65, 18.68], [-3.29, 5.0, 30.97], [-0.81, 5.82, 30.86], [-2.47, 6.65, 28.9], [-1.64, 4.17, 28.9], [-3.29, 5.0, 26.88], [-0.81, 5.82, 26.9], [-2.44, 6.64, 24.91], [-1.64, 4.16, 24.89], [-3.29, 5.0, 22.82], [-0.78, 5.9, 22.95], [-3.07, 6.96, 20.25], [-1.51, 4.44, 20.96], [-1.64, 8.3, 30.97], [-2.47, 2.52, 30.86], [-4.12, 3.34, 28.9], [0.02, 7.48, 28.9], [-1.64, 8.3, 26.88], [-2.47, 2.52, 26.9], [-4.14, 3.35, 24.9], [0.02, 7.5, 24.9], [-1.63, 8.3, 22.19], [-2.54, 2.55, 22.94], [-3.51, 3.02, 20.2], [-0.31, 6.86, 20.23], [0.02, 3.34, 30.97], [-4.12, 7.47, 30.86], [0.84, 4.99, 28.9], [-4.94, 5.82, 28.9], [0.02, 3.34, 26.88], [-4.12, 7.48, 26.9], [0.84, 5.0, 24.89], [-4.94, 5.83, 24.89], [0.02, 3.34, 22.92], [-4.03, 7.45, 22.95], [1.12, 4.86, 20.95], [-5.08, 5.54, 20.94], [1.67, 6.65, 30.97], [-5.77, 4.17, 30.86], [-0.81, 1.69, 28.9], [-3.29, 9.13, 28.9], [1.67, 6.65, 26.88], [-5.77, 4.17, 26.9], [-0.81, 1.69, 24.89], [-3.29, 9.1, 24.91], [1.66, 6.65, 22.82], [-5.8, 4.08, 22.94], [-1.09, 1.81, 20.94], [-2.97, 9.72, 20.24]], "relaxed_positions_A": [[-1.65, 4.96, 7.43], [-3.31, 3.31, 8.85], [-1.65, 4.96, 10.23], [-3.31, 3.31, 11.65], [-1.65, 4.96, 13.08], [0.0, 6.61, 14.46], [-1.65, 4.95, 15.87], [-3.27, 3.3, 17.31], [-1.73, 5.19, 18.61], [-1.65, 8.27, 7.43], [-3.31, 6.61, 8.85], [-1.65, 8.27, 10.23], [-3.31, 6.61, 11.65], [-1.65, 8.27, 13.08], [-3.31, 3.31, 14.46], [-1.65, 8.26, 15.85], [-3.34, 6.62, 17.31], [-1.65, 8.27, 18.59], [-4.96, 4.96, 7.43], [-6.61, 3.31, 8.85], [-4.96, 4.96, 10.23], [-6.61, 3.31, 11.65], [-4.96, 4.96, 13.08], [-3.3, 6.61, 14.46], [-4.96, 4.96, 15.86], [-6.61, 3.34, 17.3], [-4.9, 4.72, 18.6], [1.65, 4.96, 7.43], [0.0, 3.31, 8.85], [1.65, 4.96, 10.23], [0.0, 3.31, 11.65], [1.65, 4.96, 13.08], [3.3, 6.61, 14.46], [1.65, 4.95, 15.86], [0.0, 3.3, 17.42], [1.89, 5.02, 18.6], [-1.65, 1.65, 7.43], [0.0, 6.61, 8.85], [-1.65, 1.65, 10.23], [0.0, 6.61, 11.65], [-1.65, 1.65, 13.08], [-0.0, 3.31, 14.46], [-1.65, 1.66, 15.86], [-0.01, 6.57, 17.31], [-1.88, 1.58, 18.6], [-3.28, 5.0, 30.97], [-0.81, 5.82, 30.85], [-2.46, 6.65, 28.9], [-1.63, 4.17, 28.9], [-3.29, 5.0, 26.87], [-0.81, 5.83, 26.9], [-2.44, 6.65, 24.86], [-1.64, 4.17, 24.88], [-3.3, 5.01, 22.72], [-0.78, 5.86, 22.91], [-2.99, 6.91, 20.37], [-1.48, 4.46, 20.87], [-1.63, 8.31, 30.97], [-2.46, 2.52, 30.85], [-4.11, 3.34, 28.9], [0.02, 7.48, 28.9], [-1.63, 8.31, 26.87], [-2.46, 2.52, 26.9], [-4.14, 3.35, 24.86], [0.02, 7.5, 24.86], [-1.62, 8.3, 22.42], [-2.5, 2.56, 22.91], [-3.59, 3.06, 20.34], [-0.27, 6.93, 20.36], [0.02, 3.35, 30.97], [-4.11, 7.48, 30.85], [0.85, 5.0, 28.9], [-4.94, 5.83, 28.9], [0.02, 3.35, 26.87], [-4.11, 7.48, 26.9], [0.84, 5.0, 24.88], [-4.94, 5.83, 24.88], [0.03, 3.34, 22.85], [-4.07, 7.46, 22.92], [1.14, 4.83, 20.86], [-5.11, 5.51, 20.84], [1.68, 6.65, 30.97], [-5.77, 4.17, 30.85], [-0.81, 1.69, 28.9], [-3.29, 9.13, 28.9], [1.67, 6.65, 26.87], [-5.77, 4.17, 26.9], [-0.8, 1.69, 24.87], [-3.29, 9.11, 24.86], [1.66, 6.66, 22.72], [-5.8, 4.13, 22.91], [-1.12, 1.84, 20.85], [-3.02, 9.64, 20.36]], "largest_force_eV_per_A": 0.058}, "run_times": ["structure search with the learned potential PET-MAD and D3 (93 atoms): 209 s on 16 vCPUs (AMD EPYC).", "r²SCAN+rVV10 relaxation of a slab in our DFT code, 5 runs (45 to 93 atoms): 45 to 1,037 s each on 16 vCPUs (AMD EPYC, Intel Xeon).", "r²SCAN+rVV10 single point of a slab in our DFT code, 2 runs (93 atoms): 221 to 335 s each on 60 vCPUs (Intel Xeon).", "r²SCAN+rVV10 single point of a slab in our DFT code, 3 runs (45 to 48 atoms): 35 to 52 s each on 16 vCPUs (Intel Xeon)."]}